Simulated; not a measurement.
{"formula": "LaScTe2", "space_group": "R3m", "property": "orbital make-up of the electronic states", "method": {"name": "r²SCAN+rVV10, with Löwdin's projections of the states", "program": "our DFT code", "known_error": "In our tests on 61 crystals, our DFT code and VASP agreed within 0.05 eV on a centre and 1 point on a share nine times in ten, but another choice of orbitals often changes a share by 10 to 60% of itself, and typically moves a centre by 0.1 eV, or by 0.3 for an early metal's d and 0.7 for a metal's p."}, "notes": ["Our DFT code projects the states on free atoms' orbitals, made orthogonal by Löwdin's method, and our own script averages over energy, so counts and shares are approximate.", "A shell's centre is the mean energy of the middle 80% of its filled states, over all its element's atoms, and its marks are the means around their 10% and 90% points. Its count includes its share of the bonds, so a formally empty shell has one too.", "Energies are from the Fermi level, and states are counted down to −12 eV, or −17 for La 5d, Sc 3d, Te 5s and Te 5p. A shell may have gaps between its marks, so its centre is a mean and needn't be a level. Weight in a distant band can pull a mark far out, and the centre too.", "Densities of states are of both spins, and are converged to about 5%, except beside narrow peaks and in dips. Those at the Fermi level are averaged over about 0.1 eV, so beside a steep edge they take in its tail.", "The rest of the states lies in shells that aren't named, such as most elements' outer s, or in no orbital, as between the atoms. Most metals' empty p shells aren't projected on, so their neighbours' counts and shares take in part of that weight.", "The d shells of La and Sc are wide enough to take in part of the neighbours' states, so their weight in the filled states and at the Fermi level can be too high.", "The f shell of La is empty in the free atom, so its count is mixed in from other states, and its weight in the filled states and at the Fermi level depends much on the projection.", "These states are calculated without spin–orbit coupling, which would split Te 5p."], "caution": "The crystal's structure or ground state is in some doubt; see the notes after the results.", "structure": {"cell": {"a": 4.231, "c": 22.678}, "sites": [["La", "3a", 0, 0, 0], ["Sc", "3a", 0, 0, 0.1733], ["Te", "3a", 0, 0, 0.5751], ["Te", "3a", 0, 0, 0.7633]], "relaxed_in": "r²SCAN+rVV10", "starting_structure": "a calculated one from the Alexandria database"}, "values": {"filled_shells": {"La 5d": {"electrons_per_atom": 2.3, "centre_eV": -2.72, "lower_mark_eV": null, "upper_mark_eV": -0.4}, "La 4f": {"electrons_per_atom": 0.2, "centre_eV": -2.4, "lower_mark_eV": -4.6, "upper_mark_eV": -0.2}, "Sc 3d": {"electrons_per_atom": 1.9, "centre_eV": -2.87, "lower_mark_eV": null, "upper_mark_eV": -0.3}, "Te 5s": {"electrons_per_atom": 1.6, "centre_eV": -12.42, "lower_mark_eV": -12.9, "upper_mark_eV": -12.0}, "Te 5p": {"electrons_per_atom": 4.5, "centre_eV": -4.14, "lower_mark_eV": -5.5, "upper_mark_eV": -3.0}}, "states_at_the_fermi_level_per_eV_per_atom": 0.44, "mean_states_per_eV_per_atom_in_ranges_from_the_fermi_level": {"−1.5 to 0 eV": 0.33, "−0.3 to 0 eV": 0.33, "0 to 0.3 eV": 0.71, "0 to 1.5 eV": 1.75}, "shares_at_the_fermi_level_percent": {"Sc 3d": 51, "La 5d": 29, "La 4f": 7, "Te 5p": 4, "the rest": 8}, "states_at_the_fermi_level_per_eV_per_atom_of_its_element": {"La 5d": 0.5, "La 4f": 0.13, "Sc 3d": 0.89, "Te 5s": 0.004, "Te 5p": 0.038}}, "ground_state": {"method": "r²SCAN+rVV10", "program": "our DFT code", "energy_above_hull_meV_per_atom": 38, "magnetic_order": "antiferromagnetic", "kind_of_order_is_decided_in_this_method": false}, "notes_on_the_results": {"notes": ["Part of La 5d lies far down, among the s bands, which pull its lower mark down to −8.3 eV, so that isn't given as a value.", "Part of Sc 3d lies far down, among the s bands, which pull its lower mark down to −7.2 eV, so that isn't given as a value.", "Within 1.5 eV of the Fermi level the density of states, per eV and atom and averaged over about 0.1 eV, is highest (5.00) at the upper end of that range. Unaveraged, it is under 0.002, as in a gap or a very light band, from about −2.19 to −1.34 eV.", "The remaining notes are on the crystal's structure and ground state.", "The magnetic order is undecided, since the lowest states are too close to rank with confidence. Only some starts reach its moments, and DFT often gives such a metal moments that the real one lacks, so this one's may not be real."]}, "run_times": {"this_property": ["Our DFT code, r²SCAN+rVV10 single point with density of states (8 atoms, 10×10×10 k-mesh, 18×18×18 k-mesh for the density of states, spin-polarised): 4.2 min on 16 vCPUs (AMD EPYC)."]}}